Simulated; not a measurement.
{"series": "Pt(CH3)(Cp)* → Pt(CH3)* + (Cp)* (Cp is cyclopentadienyl, C5H5), on the clean faces of conductors", "what_changes": "the face", "about": "These values are gathered from the members' own records, and the series may have further members that aren't given here. A pair of members is compared in the methods that have both. The methods disagree on it if two put it in opposite orders, each by more than any stated margin, and it's otherwise too close to tell if one is within that margin. Signs are counted likewise. A percentage is null where the mean size is within the margin. Agreement between methods doesn't show that they're right.", "quantities": [{"quantity": "the reaction's energy, in eV", "methods_and_checks": ["Plane-wave PAW DFT. rev-vdW-DF2 made the structures and vibrations, from starts that learned potentials proposed, and r²SCAN+rVV10, optB88-vdW and RPBE are single points on those structures. optB88-vdW is close kin to rev-vdW-DF2, so their agreement shows little, and RPBE has no dispersion, so it binds large fragments too weakly. A star marks what is adsorbed. Each fragment is alone in its cell on a clean face, where a film that grows is crowded and rough. Energies are electronic, with no zero-point energy unless they say so. Against 9 binding energies of H, O and small molecules on Ru, Rh and Ir, derived from measurements, the mean absolute error was 0.33 eV (29% of the mean size) in rev-vdW-DF2, 0.49 (43%) in r²SCAN+rVV10, 0.33 (29%) in optB88-vdW and 0.29 (25%) in RPBE. In rev-vdW-DF2, all of them were too strong. RPBE's error is mostly that of NH₃ and two alkanes, which it binds too weakly or not at all. In rev-vdW-DF2, 7 differences between them of over 0.2 eV (0.61 on average) were 25% off, and 100% had the right sign. So rev-vdW-DF2 missed our pass mark (0.2 eV and 25%, with differences under 50% off and 85% right in sign). Trends between faces are barely tested. No measured case had a halogen, a precursor or a large ligand, or was on Mo or a compound. In all 26 whole reactions that were checked against tabulated enthalpies (of metal halides, carbonyls and RuO₄), all four methods put the way from the gaseous precursor to the film too far uphill, by a mean 1.6 to 1.9 eV a molecule (47% to 57% of the mean size). Their spread doesn't show this error, and how it's shared among the steps is unknown."], "members": [{"member": "Pt(111)", "note": "Pt(CH3)(Cp)* has a ring that lies on the slab, and holds its Pt by only one carbon, so it's well on the way to splitting.", "rev-vdW-DF2": -0.18, "r²SCAN+rVV10": -0.23, "optB88-vdW": -0.15, "RPBE": -0.22}, {"member": "PtSi(011)", "note": "Pt(CH3)(Cp)* moves an atom of the slab by 0.9 Å, so it doesn't simply lie on the face as that was cut.", "rev-vdW-DF2": -0.27, "r²SCAN+rVV10": -0.32, "optB88-vdW": -0.23, "RPBE": -0.79}]}, {"quantity": "the barrier, as the rise from the reactants to the highest of them, the top and the products, in eV"}]}